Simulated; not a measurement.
{"material": "amorphous Be₀.₈Ti₀.₂O₁.₂ on InGaAs₂", "family": "amorphous insulators on silicon, germanium and other cubic channels", "design": {"channel": "InGaAs2", "host": "Be", "guest": "Ti", "share": 0.2, "nitrogen": 0}, "what": "one cell of amorphous Be₀.₈Ti₀.₂O₁.₂", "formula": "Be48Ti12O72", "method": "Quenched from the melt with the learned potential PET-MAD, which also gave the vibrations, and relaxed with its cell in r²SCAN (our DFT code). The gap with vibrations is from one snapshot, so its difference from the gap at rest is noisy. A gap is at Γ. It passes over one filled level for every 20 anions, and up to as many empty ones that are spread over fewer than ten atoms. The optical permittivity is from r²SCAN in VASP.", "check_against_measurements": {"summary": "This method failed its check, against internal photoemission from one group on 12 channels and photoemission from seven groups on silicon. Between channels, a change in the insulator's conduction edge over the channel's valence edge was 0.68 eV off (root mean square), where 0.5 was allowed and predicting no change gives 0.70. A change of insulator was 0.69 eV off for electrons, against 0.64, and 0.87 for holes, against 0.92. Without silica, both were about twice as far off as predicting no change. Against internal photoemission, the conduction edges of insulators other than silica lay 0.5 eV too low on silicon, on average, and 0.5 eV too high on germanium. Barriers for holes were 0.7 eV too high on average, and Al₂O₃'s and HfO₂'s on silicon 0.9 to 2.3 eV too high. Nine of the alloy channels weren't compared, SiGe among them. The channel's gap, which the barrier for electrons subtracts, is unchecked, as are the density, the permittivity and the bonds.", "properties": {}}, "caveats": ["By our own rule, a cell is partly crystallised if its cations' strongest Bragg peak is over half a perfect crystal's. Glassy ones have 0.15 to 0.4 of it, and some lie between.", "The hybrid's gaps of these glasses can miss those of real films by about 2 eV either way. Silica's is 9.9 eV against a measured 8.9 (Afanas'ev and Stesmans, 2000)."], "quench_ps": 15.0, "partly_crystallised": false, "density_g_cm3": 2.624, "optical_permittivity_zz": 3.097, "gap_ev": {"r2scan": 3.897, "hse06": 5.239, "dielectric_dependent_pbe0": 6.794, "dielectric_dependent_pbe0_with_vibrations": 6.357}, "cations": {"Be": {"anions_around": 3.5, "median_bond_angstrom": 1.59}, "Ti": {"anions_around": 5.167, "median_bond_angstrom": 1.899}}, "largest_force_left_ev_angstrom": 0.047, "structure_from_learned_potential": {"lattice_angstrom": [[11.147, 0.0, 0.0], [0.0, 11.147, 0.0], [0.0, 0.0, 11.147]], "sites_fractional": [["Be", 0.8625, 0.7769, 0.4991], ["O", 0.9155, 0.8588, 0.0543], ["Be", 0.4313, 0.3293, 0.0414], ["O", 0.8217, 0.1907, 0.4734], ["O", 0.5053, 0.9819, 0.0616], ["O", 0.2443, 0.0966, 0.0962], ["Be", 0.1654, 0.0618, 0.4817], ["O", 0.3793, 0.5451, 0.2259], ["O", 0.9653, 0.2423, 0.6887], ["Be", 0.1089, 0.8459, 0.574], ["Ti", 0.5609, 0.7996, 0.9994], ["O", 0.488, 0.4621, 0.0399], ["Be", 0.8667, 0.7341, 0.2815], ["Be", 0.9379, 0.7847, 0.722], ["Be", 0.3868, 0.9361, 0.8144], ["Be", 0.4386, 0.4064, 0.4971], ["Be", 0.2315, 0.2312, 0.132], ["O", 0.3343, 0.7471, 0.5616], ["O", 0.5213, 0.7221, 0.1503], ["Ti", 0.1561, 0.046, 0.2356], ["O", 0.978, 0.6469, 0.269], ["Be", 0.3279, 0.6536, 0.4627], ["Be", 0.3577, 0.7242, 0.8888], ["Be", 0.5515, 0.6367, 0.5026], ["Be", 0.3328, 0.89, 0.5425], ["O", 0.8992, 0.2336, 0.0407], ["O", 0.3414, 0.6631, 0.0099], ["Be", 0.6844, 0.4297, 0.5507], ["O", 0.2284, 0.6641, 0.3659], ["O", 0.4938, 0.1342, 0.2925], ["O", 0.0214, 0.3113, 0.4454], ["Be", 0.3923, 0.0769, 0.3902], ["O", 0.7908, 0.4243, 0.4418], ["O", 0.9415, 0.6364, 0.026], ["Ti", 0.5893, 0.0374, 0.1926], ["O", 0.73, 0.4356, 0.101], ["O", 0.8996, 0.2454, 0.2795], ["O", 0.7661, 0.5694, 0.7732], ["O", 0.3215, 0.3656, 0.5606], ["Be", 0.9924, 0.7671, 0.9787], ["Be", 0.8701, 0.3824, 0.0515], ["Be", 0.9813, 0.1162, 0.9771], ["Ti", 0.9051, 0.5875, 0.8738], ["O", 0.9717, 0.4864, 0.615], ["O", 0.1054, 0.1312, 0.8985], ["Ti", 0.7741, 0.0487, 0.5503], ["Be", 0.4247, 0.5945, 0.101], ["Be", 0.9552, 0.1846, 0.4002], ["O", 0.9004, 0.7831, 0.8559], ["O", 0.1965, 0.4385, 0.2931], ["O", 0.9299, 0.8694, 0.2793], ["O", 0.8479, 0.7353, 0.6296], ["O", 0.2718, 0.718, 0.7875], ["O", 0.6176, 0.004, 0.5231], ["Ti", 0.0981, 0.7507, 0.3139], ["Be", 0.4774, 0.5128, 0.3294], ["Be", 0.2743, 0.6759, 0.6606], ["O", 0.704, 0.1729, 0.9049], ["O", 0.1616, 0.8865, 0.234], ["O", 0.4045, 0.9587, 0.6796], ["O", 0.1085, 0.2393, 0.1981], ["Ti", 0.4958, 0.0752, 0.6162], ["O", 0.0334, 0.0604, 0.3974], ["Be", 0.0115, 0.5832, 0.1426], ["O", 0.1849, 0.162, 0.5939], ["Be", 0.207, 0.6917, 0.0391], ["Be", 0.7818, 0.2889, 0.359], ["Be", 0.4354, 0.0826, 0.9867], ["O", 0.0014, 0.0578, 0.1347], ["Be", 0.7773, 0.1522, 0.0208], ["Ti", 0.9105, 0.3513, 0.5707], ["O", 0.878, 0.0392, 0.9185], ["O", 0.6108, 0.6465, 0.9506], ["Be", 0.675, 0.4327, 0.2296], ["O", 0.6717, 0.5787, 0.5534], ["O", 0.1279, 0.7709, 0.9554], ["O", 0.7239, 0.0935, 0.1365], ["O", 0.479, 0.2181, 0.9736], ["O", 0.5506, 0.1895, 0.7256], ["O", 0.439, 0.5605, 0.4635], ["O", 0.6604, 0.3088, 0.2906], ["O", 0.7966, 0.6961, 0.3989], ["Be", 0.2427, 0.4287, 0.6483], ["O", 0.9736, 0.4418, 0.151], ["Be", 0.9628, 0.9323, 0.4014], ["Be", 0.9545, 0.1906, 0.1639], ["Be", 0.5481, 0.8993, 0.4275], ["Be", 0.9465, 0.9351, 0.1615], ["O", 0.7518, 0.359, 0.6622], ["O", 0.2, 0.9376, 0.5352], ["O", 0.62, 0.3827, 0.8394], ["O", 0.3372, 0.0348, 0.8965], ["O", 0.7625, 0.7276, 0.1834], ["Be", 0.7951, 0.7931, 0.0729], ["Be", 0.2975, 0.2337, 0.5522], ["O", 0.624, 0.5485, 0.3069], ["Be", 0.5323, 0.2673, 0.3177], ["O", 0.2519, 0.0962, 0.3588], ["O", 0.4412, 0.3707, 0.3457], ["Be", 0.8504, 0.9018, 0.9295], ["O", 0.4188, 0.9467, 0.4417], ["O", 0.2051, 0.5598, 0.6284], ["O", 0.563, 0.7559, 0.437], ["Be", 0.2206, 0.076, 0.9566], ["Be", 0.5835, 0.232, 0.8721], ["O", 0.1826, 0.3537, 0.7507], ["O", 0.0298, 0.8012, 0.4625], ["Be", 0.745, 0.5648, 0.4215], ["O", 0.3301, 0.3208, 0.1333], ["O", 0.0722, 0.8069, 0.7004], ["Be", 0.7605, 0.6336, 0.6528], ["O", 0.617, 0.9068, 0.2917], ["O", 0.7112, 0.8593, 0.9826], ["Ti", 0.6269, 0.7328, 0.2786], ["Be", 0.0764, 0.5483, 0.6783], ["Ti", 0.6327, 0.4872, 0.9719], ["Be", 0.1358, 0.7389, 0.8156], ["Ti", 0.1132, 0.2135, 0.7384], ["O", 0.8532, 0.4318, 0.9113], ["Ti", 0.0497, 0.3689, 0.2818], ["O", 0.7836, 0.0469, 0.7046], ["Be", 0.7584, 0.4237, 0.79], ["O", 0.4545, 0.827, 0.877], ["O", 0.1546, 0.6302, 0.1506], ["Be", 0.3328, 0.4015, 0.2494], ["Be", 0.2382, 0.5737, 0.2531], ["O", 0.5593, 0.3712, 0.561], ["O", 0.4099, 0.1624, 0.5119], ["O", 0.8509, 0.9227, 0.4883], ["Be", 0.7871, 0.097, 0.8297], ["O", 0.0495, 0.601, 0.8032], ["Be", 0.6046, 0.3151, 0.6801]]}, "structure_after_r2scan": {"lattice_angstrom": [[11.164, 0.069, -0.246], [0.069, 10.942, 0.005], [-0.246, 0.005, 11.192]], "sites_fractional": [["Be", 0.8685, 0.7768, 0.4958], ["O", 0.9231, 0.8721, 0.0486], ["Be", 0.427, 0.3241, 0.0476], ["O", 0.8228, 0.186, 0.463], ["O", 0.5075, 0.9716, 0.0597], ["O", 0.24, 0.0922, 0.0929], ["Be", 0.1688, 0.0668, 0.4809], ["O", 0.3772, 0.5437, 0.2239], ["O", 0.9733, 0.2294, 0.676], ["Be", 0.1098, 0.8524, 0.575], ["Ti", 0.5801, 0.7976, 0.0058], ["O", 0.4914, 0.453, 0.0432], ["Be", 0.8653, 0.7321, 0.2809], ["Be", 0.9428, 0.7862, 0.7204], ["Be", 0.3794, 0.9116, 0.8083], ["Be", 0.444, 0.4059, 0.5004], ["Be", 0.2263, 0.2303, 0.127], ["O", 0.339, 0.7445, 0.5627], ["O", 0.5218, 0.7113, 0.1451], ["Ti", 0.156, 0.0463, 0.2368], ["O", 0.9789, 0.6432, 0.2704], ["Be", 0.3331, 0.6508, 0.4627], ["Be", 0.3649, 0.728, 0.8963], ["Be", 0.5569, 0.6365, 0.4987], ["Be", 0.3292, 0.8807, 0.5153], ["O", 0.8954, 0.2266, 0.0314], ["O", 0.335, 0.6503, 0.001], ["Be", 0.6923, 0.4236, 0.5585], ["O", 0.23, 0.6617, 0.3668], ["O", 0.4858, 0.1302, 0.2902], ["O", 0.0253, 0.3122, 0.4393], ["Be", 0.3914, 0.0745, 0.3923], ["O", 0.7956, 0.4222, 0.4398], ["O", 0.925, 0.6561, 0.034], ["Ti", 0.5857, 0.0402, 0.1912], ["O", 0.7303, 0.4175, 0.1113], ["O", 0.899, 0.2496, 0.2725], ["O", 0.7684, 0.5819, 0.7659], ["O", 0.3333, 0.3659, 0.5728], ["Be", 0.9967, 0.7772, 0.9735], ["Be", 0.8632, 0.3847, 0.0563], ["Be", 0.9637, 0.1326, 0.9368], ["Ti", 0.8956, 0.5909, 0.878], ["O", 0.0014, 0.4874, 0.6161], ["O", 0.0988, 0.1318, 0.8908], ["Ti", 0.7636, 0.0528, 0.5399], ["Be", 0.4257, 0.5865, 0.0986], ["Be", 0.9568, 0.1859, 0.3965], ["O", 0.9077, 0.7842, 0.8513], ["O", 0.197, 0.4386, 0.2917], ["O", 0.9271, 0.8675, 0.2834], ["O", 0.8555, 0.7371, 0.6248], ["O", 0.2873, 0.7799, 0.7872], ["O", 0.6148, 0.0069, 0.4963], ["Ti", 0.0957, 0.7511, 0.3191], ["Be", 0.4768, 0.5107, 0.3291], ["Be", 0.285, 0.6931, 0.6736], ["O", 0.6869, 0.174, 0.9111], ["O", 0.1623, 0.8833, 0.242], ["O", 0.4432, 0.9605, 0.6956], ["O", 0.106, 0.2423, 0.191], ["Ti", 0.5228, 0.0776, 0.6337], ["O", 0.0352, 0.0613, 0.4043], ["Be", 0.0077, 0.5873, 0.1411], ["O", 0.1981, 0.1627, 0.5979], ["Be", 0.2049, 0.6854, 0.0326], ["Be", 0.7832, 0.2865, 0.3568], ["Be", 0.4199, 0.065, 0.9893], ["O", 0.0001, 0.0558, 0.1605], ["Be", 0.7629, 0.1646, 0.0295], ["Ti", 0.9217, 0.3632, 0.5686], ["O", 0.8716, 0.0407, 0.8792], ["O", 0.6351, 0.6343, 0.9651], ["Be", 0.6691, 0.4232, 0.232], ["O", 0.6772, 0.5775, 0.5486], ["O", 0.1313, 0.7783, 0.9506], ["O", 0.7212, 0.0957, 0.1384], ["O", 0.4635, 0.2047, 0.9819], ["O", 0.5125, 0.2076, 0.7448], ["O", 0.4436, 0.559, 0.4633], ["O", 0.6547, 0.2999, 0.2961], ["O", 0.798, 0.6938, 0.3956], ["Be", 0.2604, 0.4336, 0.6603], ["O", 0.9711, 0.4447, 0.1434], ["Be", 0.962, 0.9368, 0.4045], ["Be", 0.9577, 0.1907, 0.1601], ["Be", 0.5433, 0.8976, 0.4149], ["Be", 0.9399, 0.9356, 0.1666], ["O", 0.7801, 0.3734, 0.6622], ["O", 0.2054, 0.9378, 0.5353], ["O", 0.6122, 0.4045, 0.8194], ["O", 0.3231, 0.012, 0.8963], ["O", 0.7618, 0.7339, 0.1778], ["Be", 0.8211, 0.7673, 0.0613], ["Be", 0.3141, 0.2286, 0.5602], ["O", 0.6227, 0.5425, 0.3061], ["Be", 0.5278, 0.2614, 0.3229], ["O", 0.2498, 0.1049, 0.3637], ["O", 0.4391, 0.3673, 0.3514], ["Be", 0.8497, 0.906, 0.9221], ["O", 0.41, 0.9339, 0.4212], ["O", 0.2283, 0.5681, 0.6789], ["O", 0.5655, 0.7539, 0.4287], ["Be", 0.2113, 0.0663, 0.9547], ["Be", 0.5561, 0.2097, 0.8807], ["O", 0.1729, 0.3663, 0.7459], ["O", 0.0306, 0.8002, 0.4672], ["Be", 0.7448, 0.5605, 0.4198], ["O", 0.3254, 0.3197, 0.1336], ["O", 0.0732, 0.8245, 0.7035], ["Be", 0.7653, 0.6389, 0.6447], ["O", 0.6146, 0.9043, 0.2828], ["O", 0.7246, 0.8524, 0.9709], ["Ti", 0.6306, 0.7289, 0.2736], ["Be", 0.1008, 0.5097, 0.7216], ["Ti", 0.6385, 0.4755, 0.9743], ["Be", 0.1535, 0.7977, 0.8172], ["Ti", 0.1195, 0.2118, 0.7319], ["O", 0.8263, 0.4383, 0.9211], ["Ti", 0.0489, 0.3714, 0.2797], ["O", 0.7094, 0.0751, 0.6921], ["Be", 0.7509, 0.4365, 0.7827], ["O", 0.4733, 0.8127, 0.8839], ["O", 0.1504, 0.631, 0.144], ["Be", 0.33, 0.3989, 0.2502], ["Be", 0.2373, 0.5748, 0.2486], ["O", 0.5656, 0.3692, 0.5708], ["O", 0.421, 0.1506, 0.5189], ["O", 0.8541, 0.9275, 0.4936], ["Be", 0.7574, 0.1012, 0.8206], ["O", 0.0388, 0.5621, 0.8326], ["Be", 0.5618, 0.3335, 0.7036]]}, "run_times": ["r²SCAN and HSE06 on the channel's crystal in our DFT code (8 atoms): 279 s on 16 vCPUs (AMD EPYC).", "melt, quench and vibrations of the glass with PET-MAD, 6 runs (132 atoms): 2,782 to 10,249 s each on 4 vCPUs (AMD EPYC).", "r²SCAN relaxation of the glass in our DFT code, 6 runs (132 atoms): 163 to 365 s each on 16 vCPUs (AMD EPYC, Intel Xeon).", "levels of the glass in our DFT code, once with HSE06 and twice with dielectric-dependent PBE0, 6 runs (132 atoms): 193 to 381 s each on 16 vCPUs (AMD EPYC).", "melt and quench of the insulator on the channel with PET-MAD, 10 runs (287 atoms): 1,102 to 2,551 s each on 16 vCPUs (AMD EPYC, Intel Xeon).", "r²SCAN relaxation of the stack in our DFT code, 10 runs (287 atoms): 243 to 424 s each on 16 vCPUs (AMD EPYC, Intel Xeon)."]}